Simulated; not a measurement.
{"material": "amorphous SiO₂/largely crystalline HfO₂ with an oxide layer of Sm, at 3.6×10¹⁴ cations/cm²", "family": "thinner and thicker dipole layers between amorphous silica and largely crystalline hafnia", "design": {"dopant": "Sm", "codopant": null, "share": 50, "cations": 4}, "added_cations_1e14_per_cm2": {"Sm": 3.63}, "method": "Learned potentials made this structure. NEP89 quenched the two films, and PET-MAD relaxed them, and then, with every mass set to 25 u, melted the middle of the stack at 5000 K, held it at 3200 K for 4.5 ps, cooled it to 1400 K in 9 ps and then to 100 K, and relaxed it. r²SCAN in our DFT code at 500 eV (PAW, Γ point, dipole correction) then relaxed it for up to 12 steps, towards 0.12 eV/Å. Atoms tagged 0 stayed where the potentials put them, and those tagged 2 moved as one body. The undoped stacks' and crystalline oxides' values were calculated beforehand in our DFT code, with the same PAW files. A threshold shift is the vacuum step of a blank, which is the same stack with a layer of HfO₂, less this stack's. The learned potential is poor for open 4f shells, so it melted Y in place of Sm, and only the DFT relaxation tells the two apart. There Sm is trivalent, with its 4f electrons held in the core, so their levels are left out of the gap. The blank's layer has as many cations as this one. What HSE06 adds to the blank is taken from a blank with eight. No cell was tested for whether bonds still join the silica to the hafnia.", "check_against_measurements": "At this dose the method failed its check. With La, Al and Y, mean shifts from the blank were 0.165 V off, where predicting no shift gives 0.166, though the three came out in the measured order. From the stack with no layer, which wasn't the check's zero, they were 0.05 V off. The measured values were interpolated or scaled from other doses, and the other elements and quantities are unchecked at this one. No measured shift was compared for Sm.", "limits": "There is no silicon channel, gate metal or fixed charge, and the layer was put at the interface by hand. The potentials have no explicit long-range electrostatics. PET-MAD's energies favour large dipoles more than r²SCAN's do, so it probably exaggerates differences between layers. The slab's free faces can set its gap. The melt's height is fixed by an assumed volume for each oxide, which the added thickness mostly repeats.", "note": "This is one small glass. Its step scatters from glass to glass by 0.6 to 1.2 V, depending on the layer, so only the mean of many is a prediction. A state's shares are as our DFT code divides it among the atoms, and another division would give other shares.", "caution": "Some of these results are doubtful; see the notes after them.", "zero_of_the_shifts": "The blank only adds HfO₂ to HfO₂, which should shift nothing, yet its vacuum step lies 0.21 ± 0.05 V from that of the stack with no layer, for an unknown cause. So the zero of these shifts is unsure by about that much, and those from the blank were mostly more negative than the measured ones.", "threshold_shift_of_all_cells_V": {"mean": -0.344, "standard_error": 0.074, "cells": 128, "mean_from_the_stack_with_no_layer": -0.13}, "r2SCAN": {"vacuum_step_hafnia_less_silica_eV": -0.71, "slab_gap_eV": 3.561, "highest_filled_state_shares": {"O": 0.96, "Si": 0.0, "Hf": 0.04, "Sm": 0.0}, "lowest_empty_state_shares": {"O": 0.5, "Si": 0.02, "Hf": 0.42, "Sm": 0.06}, "threshold_shift_V": -1.765, "largest_force_left_eV_per_angstrom": 0.73, "dopants": {"Sm": {"effective_coordination_number": 5.48, "oxygen_bond_angstrom": 2.338, "share_of_its_oxygens_on_Si": 0.35, "share_of_its_oxygens_on_Hf": 0.95}}, "Si_O_Si_bridges": 41, "oxygens_on_one_Si": 14, "O_O_bonds": 0}, "structure_from_the_learned_potentials": {"cell_angstrom": [10.5, 10.5, 28.0], "elements": "O O O O O O Si Si Si O O O Si O Si Si Si Si O O O O O Si O O O Si O O Si O O O Si O O O Si O O Si O O O O O Si Si O Si O O O O O Si O O Si O Si O Si Si Si O O Si O O O O Hf Hf O Hf Hf O O Hf O O O Hf O O O O O O O Hf O Hf O O O O O Hf Hf O O O Hf Hf Hf O Hf O Hf O O O Hf O Hf O O O O O Hf O O O O O Hf O O Hf O Hf O O O Hf O O Hf Hf O Sm O Sm Sm O O Sm O O O", "tags": "1100110000001101000110000111010110110110110000010000101110000101010101111222211212222121212221212122212221121111211212122121111222121111111122121111111111", "positions_angstrom": [[9.333, 6.165, 10.182], [3.627, 5.02, 10.634], [2.245, 6.961, 6.006], [9.739, 0.756, 5.219], [0.942, 1.192, 11.184], [7.472, 10.098, 9.845], [4.377, 3.445, 6.787], [8.325, 4.834, 6.568], [2.793, 5.748, 6.934], [3.972, 4.904, 6.155], [1.731, 2.239, 8.857], [9.006, 8.667, 5.547], [5.365, 0.055, 12.18], [6.813, 7.08, 14.788], [6.05, 4.673, 8.795], [8.014, 0.11, 11.298], [5.438, 9.182, 6.624], [8.047, 7.608, 6.344], [8.058, 1.578, 6.99], [7.461, 0.02, 16.697], [3.698, 7.666, 10.52], [2.16, 9.079, 7.756], [0.265, 2.458, 6.796], [9.608, 6.411, 8.578], [4.755, 3.789, 8.348], [7.114, 3.781, 9.716], [6.212, 4.748, 13.687], [0.515, 10.129, 11.295], [3.973, 8.956, 5.948], [1.502, 9.234, 12.186], [6.451, 1.424, 6.868], [9.823, 2.9, 9.854], [3.304, 3.769, 13.183], [10.213, 9.863, 7.426], [8.908, 5.783, 11.73], [1.494, 3.703, 11.208], [1.187, 9.284, 5.349], [5.619, 6.06, 9.465], [4.052, 0.892, 16.611], [9.506, 5.06, 7.68], [8.601, 4.184, 11.784], [2.68, 4.61, 11.886], [5.422, 9.258, 8.267], [1.712, 4.614, 7.406], [3.032, 2.526, 6.674], [6.487, 8.022, 6.217], [5.645, 2.652, 6.156], [4.021, 6.33, 9.712], [9.346, 2.083, 6.13], [3.34, 6.514, 8.247], [2.411, 8.58, 6.221], [6.914, 4.845, 7.414], [4.386, 9.619, 13.074], [8.411, 7.38, 7.953], [0.522, 9.51, 9.831], [9.455, 10.074, 11.79], [0.88, 2.525, 10.254], [0.404, 7.352, 8.35], [8.251, 6.157, 5.631], [1.647, 2.975, 7.428], [6.047, 0.08, 6.064], [6.366, 6.354, 13.364], [5.942, 1.275, 8.401], [8.356, 3.151, 10.566], [10.173, 9.781, 5.805], [5.953, 10.394, 9.278], [8.738, 3.546, 5.646], [4.997, 10.454, 10.594], [0.667, 8.96, 8.37], [2.185, 6.076, 12.465], [2.528, 7.847, 14.338], [2.413, 1.24, 16.629], [7.513, 6.528, 12.208], [1.958, 4.563, 21.248], [8.955, 4.557, 21.254], [0.206, 0.422, 20.957], [0.212, 7.146, 22.35], [7.097, 6.098, 18.724], [5.451, 9.824, 19.138], [7.209, 5.672, 20.97], [0.855, 0.348, 17.633], [7.209, 0.423, 20.964], [5.461, 6.003, 22.781], [0.191, 3.143, 20.766], [3.708, 1.894, 22.35], [5.58, 4.619, 19.188], [1.956, 0.754, 22.767], [4.902, 7.006, 13.102], [5.455, 3.191, 22.734], [2.388, 7.077, 18.927], [1.966, 8.446, 22.713], [3.725, 8.396, 20.761], [0.202, 1.895, 22.349], [5.538, 7.247, 18.731], [3.716, 7.148, 22.349], [4.219, 9.778, 16.615], [8.962, 8.444, 22.727], [6.83, 4.932, 17.005], [1.962, 6.007, 22.773], [1.95, 3.193, 22.716], [5.462, 9.808, 21.245], [0.552, 7.719, 18.801], [8.958, 0.748, 22.774], [3.711, 0.423, 20.955], [5.466, 8.445, 22.724], [7.102, 0.336, 18.624], [5.759, 2.847, 13.969], [5.461, 4.558, 21.257], [9.592, 3.783, 16.496], [4.013, 8.417, 18.562], [4.877, 1.56, 17.81], [5.605, 3.475, 17.685], [5.453, 0.748, 22.772], [7.388, 2.294, 17.99], [8.283, 7.173, 17.466], [7.205, 1.894, 22.356], [9.9, 7.288, 15.136], [8.957, 9.808, 21.247], [4.459, 1.84, 15.26], [8.964, 6.001, 22.778], [3.716, 3.144, 20.768], [0.419, 5.99, 17.727], [3.713, 5.67, 20.965], [3.145, 8.082, 12.343], [0.324, 8.886, 17.256], [3.85, 4.115, 16.717], [8.824, 9.953, 19.058], [8.949, 3.192, 22.732], [7.204, 3.141, 20.771], [1.96, 9.812, 21.241], [6.925, 10.09, 12.402], [0.208, 5.669, 20.964], [2.502, 5.612, 17.427], [1.669, 5.176, 15.475], [10.442, 3.939, 18.463], [8.84, 4.84, 19.177], [7.376, 2.43, 14.958], [10.036, 0.501, 16.001], [0.978, 6.574, 14.176], [3.735, 7.142, 16.845], [0.206, 8.394, 20.764], [7.214, 7.148, 22.356], [8.655, 1.938, 16.422], [7.215, 8.393, 20.766], [2.593, 3.213, 15.163], [1.892, 4.274, 18.878], [8.929, 8.945, 16.222], [8.483, 5.689, 15.793], [10.315, 1.931, 18.163], [5.345, 1.629, 12.552], [4.614, 8.102, 15.132], [10.049, 6.012, 12.837], [1.941, 9.683, 19.012], [7.962, 1.734, 11.247]]}, "structure_after_r2SCAN": {"cell_angstrom": [10.5, 10.5, 28.0], "elements": "O O O O O O Si Si Si O O O Si O Si Si Si Si O O O O O Si O O O Si O O Si O O O Si O O O Si O O Si O O O O O Si Si O Si O O O O O Si O O Si O Si O Si Si Si O O Si O O O O Hf Hf O Hf Hf O O Hf O O O Hf O O O O O O O Hf O Hf O O O O O Hf Hf O O O Hf Hf Hf O Hf O Hf O O O Hf O Hf O O O O O Hf O O O O O Hf O O Hf O Hf O O O Hf O O Hf Hf O Sm O Sm Sm O O Sm O O O", "tags": "1100110000001101000110000111010110110110110000010000101110000101010101111222211212222121212221212122212221121111211212122121111222121111111122121111111111", "positions_angstrom": [[9.35, 6.192, 10.164], [3.601, 5.172, 10.551], [2.245, 6.961, 6.006], [9.739, 0.756, 5.219], [0.846, 1.25, 11.182], [7.367, 10.117, 9.915], [4.377, 3.445, 6.787], [8.325, 4.834, 6.568], [2.793, 5.748, 6.934], [3.972, 4.904, 6.155], [1.731, 2.239, 8.857], [9.006, 8.667, 5.547], [5.218, 0.458, 12.118], [6.854, 7.629, 14.53], [6.05, 4.673, 8.795], [7.892, 0.225, 11.326], [5.438, 9.182, 6.624], [8.047, 7.608, 6.344], [8.058, 1.578, 6.99], [6.798, 0.609, 16.246], [3.756, 7.836, 10.384], [2.16, 9.079, 7.756], [0.265, 2.458, 6.796], [9.608, 6.411, 8.578], [4.755, 3.789, 8.348], [7.093, 3.8, 9.71], [5.887, 5.315, 13.445], [0.375, 10.184, 11.294], [3.973, 8.956, 5.948], [1.24, 9.238, 12.28], [6.451, 1.424, 6.868], [9.798, 2.987, 9.829], [3.159, 4.231, 13.021], [10.213, 9.863, 7.426], [8.813, 5.906, 11.685], [1.423, 3.84, 11.101], [1.187, 9.284, 5.349], [5.654, 6.092, 9.429], [3.493, 1.561, 16.259], [9.506, 5.06, 7.68], [8.517, 4.305, 11.773], [2.497, 4.947, 11.689], [5.422, 9.258, 8.267], [1.712, 4.614, 7.406], [3.032, 2.526, 6.674], [6.487, 8.022, 6.217], [5.645, 2.652, 6.156], [4.077, 6.458, 9.669], [9.346, 2.083, 6.13], [3.34, 6.514, 8.247], [2.411, 8.58, 6.221], [6.914, 4.845, 7.414], [4.143, 10.153, 13.006], [8.411, 7.38, 7.953], [0.532, 9.54, 9.838], [9.317, 10.117, 11.773], [0.844, 2.588, 10.226], [0.404, 7.352, 8.35], [8.251, 6.157, 5.631], [1.647, 2.975, 7.428], [6.047, 0.08, 6.064], [6.324, 6.848, 13.167], [5.942, 1.275, 8.401], [8.347, 3.242, 10.567], [10.173, 9.781, 5.805], [5.886, 10.414, 9.284], [8.738, 3.546, 5.646], [4.891, 10.578, 10.555], [0.667, 8.96, 8.37], [1.961, 6.423, 12.101], [2.673, 8.015, 14.051], [1.862, 1.939, 16.279], [7.478, 6.796, 12.008], [1.228, 5.288, 20.783], [8.225, 5.282, 20.789], [-0.524, 1.146, 20.492], [-0.519, 7.871, 21.885], [6.429, 6.904, 18.218], [4.692, 10.488, 18.729], [6.479, 6.397, 20.505], [0.303, 0.943, 17.214], [6.479, 1.148, 20.498], [4.73, 6.728, 22.316], [-0.54, 3.868, 20.301], [2.977, 2.618, 21.884], [4.896, 5.477, 18.683], [1.226, 1.478, 22.302], [4.992, 7.674, 12.839], [4.724, 3.916, 22.269], [1.395, 7.791, 18.548], [1.236, 9.171, 22.248], [2.995, 9.12, 20.296], [-0.528, 2.62, 21.884], [5.116, 8.216, 17.547], [2.986, 7.873, 21.884], [3.58, 10.445, 16.266], [8.232, 9.168, 22.262], [6.407, 5.64, 16.592], [1.232, 6.731, 22.308], [1.219, 3.918, 22.251], [4.731, 10.533, 20.78], [-0.579, 8.098, 18.39], [8.228, 1.473, 22.309], [2.98, 1.148, 20.49], [4.736, 9.17, 22.259], [6.352, 0.98, 18.162], [5.182, 3.448, 13.603], [4.73, 5.282, 20.792], [9.239, 4.142, 16.084], [3.158, 9.191, 18.161], [4.389, 2.256, 17.408], [5.105, 4.214, 17.255], [4.722, 1.473, 22.307], [6.855, 2.93, 17.616], [8.022, 7.865, 17.328], [6.475, 2.619, 21.891], [9.781, 8.036, 14.738], [8.227, 10.532, 20.782], [3.916, 2.44, 14.905], [8.234, 6.726, 22.313], [2.985, 3.869, 20.303], [-0.305, 6.402, 17.212], [2.983, 6.395, 20.5], [3.258, 8.464, 12.182], [-0.356, 9.517, 17.086], [3.282, 4.806, 16.41], [8.044, 10.626, 18.665], [8.218, 3.916, 22.267], [6.473, 3.866, 20.306], [1.229, 10.537, 20.776], [6.752, 10.422, 12.456], [-0.523, 6.394, 20.499], [1.803, 6.287, 17.106], [1.149, 5.898, 15.133], [9.803, 4.407, 18.154], [8.208, 5.485, 18.718], [6.754, 3.06, 14.698], [9.472, 1.082, 15.548], [0.786, 7.312, 13.724], [2.858, 7.871, 16.599], [-0.525, 9.119, 20.299], [6.483, 7.873, 21.891], [8.048, 2.47, 16.034], [6.485, 9.117, 20.301], [1.944, 3.828, 14.876], [1.2, 4.916, 18.551], [8.369, 9.557, 15.659], [8.516, 6.213, 15.558], [9.731, 2.404, 17.884], [5.21, 2.059, 12.259], [4.496, 8.554, 15.22], [9.866, 6.168, 12.86], [1.574, 10.602, 18.536], [7.977, 1.825, 11.224]]}, "notes_on_the_results": {"known_limit": "Where our DFT code holds a lanthanide's 4f shell in the core, it uses pslibrary's PAW files with an added f projector. That projector was set by agreement with VASP, so a repeat in VASP isn't wholly independent. "}, "run_times": ["melt and quench of 2 cells with the learned potential PET-MAD, 64 runs (154 atoms): 2,962 to 6,970 s each on 4 vCPUs (AMD EPYC).", "r²SCAN relaxation in our DFT code, 128 runs (154 atoms): 125 to 928 s each on 16 vCPUs (AMD EPYC, Intel Xeon).", "HSE06 single point in our DFT code, 4 runs (154 atoms): 391 to 704 s each on 16 vCPUs (AMD EPYC, Intel Xeon)."]}